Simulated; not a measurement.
{"film": "amorphous Ta₃N₅", "guest": "Cd", "charge": "+2", "method": "Plane-wave PAW DFT in our DFT code, at Γ, in fixed periodic cells with one added atom of the guest. Many starts were proposed by a learned potential, and r²SCAN found every structure here, with a cutoff of 330 eV, coarse grids and a held total spin. Energies are single points at those structures, with a free spin and the program's search for lower electronic states, in r²SCAN, r²SCAN+rVV10 and PBEsol at 570 eV, and in HSE06 and DD-PBE0 at 510 eV. (The cutoffs are smooth, and the program's warnings quote their upper ends, 10% higher.) Another method may prefer another site, spin or path than r²SCAN's. DD-PBE0 is PBE0 with 1/ε∞ of exact exchange, here 0.11. A full shell with a wide gap was tested for a magnetic state only in r²SCAN. There is no spin–orbit coupling, and no thermal or zero-point term. A cell's highest filled and lowest empty Kohn–Sham levels are given where they lie at the guest, shifted for its images, which can put them outside the gap.", "cells": "The film is modelled by 5 periodic cells, with no surface, which were chosen from 8 for a low energy and a wide gap. They were quenched from the melt, with springs to keep hot anions from pairing: 3 by the learned potential NEP89, under 1 GPa, at a median of about 40 K/ps and 2 by the learned potential PET-MAD-S 1.6 at a median of about 300 K/ps. The learned potential PET-MAD-S 1.6 then annealed each briefly and kept whichever of 230 or more local disturbances lowered it, and r²SCAN+rVV10 relaxed it to zero stress. This record uses 2 of them.", "check_against_measurements": "This film and charge haven't been checked. In the method's main check, which it missed, singly charged ions' barriers in SiO₂ and As₂Se₃ were about a quarter too low. Six looser comparisons were from 56% too low to 31% too high, and four disputed or doubtful measurements were missed by factors of 2 to 9.", "known_errors": "Cells' barriers scatter by a median 21% of their mean. A missed chain leaves a barrier too high, and a missed site too low. Searched twice as hard from another seed, 11 barriers under 2.8 eV moved by a mean of 7% (37% at worst). Higher ones are usually too high: 11 moved by a mean of 12% (39% at worst), mostly downwards. The RPA, at r²SCAN's structures, differed from 113 full shells' barriers by a mean of 4%, and VASP's r²SCAN from 14 barriers by 1%. In cells four times as large, 9 barriers at charge +1 moved by a mean of 1.4%, and 3 other saddles weren't found again. Real films have rarer and deeper traps, and other defects, than a few small cells do.", "film_alone": {"atoms_in_a_cell": {"N": 70, "Ta": 42}, "density_g_per_cm3": 10.28, "r²SCAN_permittivity_at_Γ_as_a_median_of_three_cells": {"static": 42.15, "optical": 8.98}, "gap_at_Γ_eV": {"r²SCAN": 1.71, "r²SCAN+rVV10": 1.7, "PBEsol": 1.41, "HSE06": 2.33, "DD-PBE0": 2.14}}, "definitions": "A cell's barrier is the highest top on the lowest chain of hops found that takes the guest from its lowest site to a site at least 10 Å away, and counts from the lowest site. The search, in r²SCAN, pulled the guest from the low sites in many directions, ran elastic bands between some of them, converged the saddles that mattered, and relaxed to both sides of each. The other methods were run only at the first site and r²SCAN's one or two highest tops, so they can miss their own highest. It's that atom's own barrier, with no field and no other defect. The charge is the whole cell's, and the barrier has no correction for its images. The film's strain energy is that of its atoms as they stand, with the guest taken away, over the untouched film. Its lasting change compares the last site with the first, each emptied and relaxed. Two of the film's atoms count as bonded up to 0.33 Å over their covalent radii's sum, unless both are Si, Ge, B or P and they share two or more N, O or C neighbours. A bond is listed as broken or made only if their distance also changes by over 0.5 Å, and a metal's contacts with metals, Si or Ge aren't listed.", "this_charge's_mean_energy_over_the_stablest_at_mid-gap_eV": {"r²SCAN": 0.0, "HSE06": 0.0}, "mean_barrier_eV": {"r²SCAN": 4.34, "r²SCAN+rVV10": 4.34, "PBEsol": 3.84, "HSE06": 4.28, "DD-PBE0": 4.22}, "methods_spread_percent_of_r²SCAN's": 12, "methods_agree_on_the_cells'_order": true, "rates": {"about": "log₁₀ of the rate a second of such a move, from each method's mean barrier, with an assumed prefactor of 10¹³ a second, no field, and the film and the charge unchanged. An error of 0.2 eV is 1.5 powers of ten at 400 °C.", "100 °C": {"r²SCAN": -45.6, "r²SCAN+rVV10": -45.6, "PBEsol": -38.9, "HSE06": -44.8, "DD-PBE0": -44.0, "r²SCAN's_slowest_and_fastest_cells": [-52.2, -38.9]}, "400 °C": {"r²SCAN": -19.5, "r²SCAN+rVV10": -19.5, "PBEsol": -15.7, "HSE06": -19.0, "DD-PBE0": -18.6, "r²SCAN's_slowest_and_fastest_cells": [-23.2, -15.8]}}, "by_cell": {"cell 1": {"search": "10 paths that a learned potential proposed, 195 pulls and 10 bands met 62 sites and 29 converged saddles, in 9,888 force calls, of which the last 4,965 gained little or nothing.", "barrier_eV": {"r²SCAN": 4.83, "r²SCAN+rVV10": 4.85, "PBEsol": 4.21, "HSE06": 4.72, "DD-PBE0": 4.72}, "r²SCAN": {"lowest_site": {"film's_bonds_changed": "none", "neighbours_Å": "N 2.20, N 2.25, N 2.33, N 2.57", "guest's_Bader_charge_e": 1.16, "cell's_moment_μB": 0, "film's_strain_energy_eV": 0.75, "atoms_within_3.6_Å_of_the_guest_xyz": "N 1.93 0.40 -0.96; N -0.31 -1.40 1.74; N -1.54 1.53 -0.84; N -2.24 -1.11 -0.60; Ta -2.93 0.57 0.17; N 1.35 2.56 0.95; N -2.26 0.73 1.98; Ta 0.43 -3.12 1.14; N -0.88 -3.24 -0.50; Ta 2.99 -1.32 -0.97; N 1.88 -2.87 -0.61; Ta 2.61 2.39 -0.60"}, "highest_top": {"distance_from_the_lowest_site_Å": 8.7, "film's_bonds_changed_since_then": {"made": {"Ta–N": 1}}, "neighbours_Å": "N 2.04, N 2.10, N 2.18, N 2.73, N 2.73, Ta 2.75", "guest's_Bader_charge_e": 1.08, "cell's_moment_μB": 0, "film's_strain_energy_eV": 3.09, "atoms_within_3.6_Å_of_the_guest_xyz": "N -0.66 -0.90 1.71; N 1.48 0.72 -1.30; N -1.69 1.35 -0.30; N -0.87 -0.83 -2.45; N 1.19 -2.33 -0.76; Ta -0.10 1.08 -2.52; Ta -1.71 1.16 1.82; N 0.18 2.06 1.86; Ta 2.65 -0.87 -0.60; Ta 0.46 -2.60 1.36; N 2.53 -0.95 1.27; Ta -0.09 -2.65 -2.40"}, "hops": [{"top_eV": 2.95, "neighbours_at_the_top_Å": "N 1.98, N 2.10, N 2.36, N 2.53", "next_site_eV": 2.5, "neighbours_there_Å": "N 2.28, N 2.29, N 2.45, N 2.57, N 2.59, Ta 2.87", "guest_moves_Å": 4.2, "film's_largest_move_Å": 0.3}, {"top_eV": 3.84, "neighbours_at_the_top_Å": "N 2.09, N 2.15, N 2.32, N 2.46, Ta 2.78", "next_site_eV": 2.11, "neighbours_there_Å": "N 2.27, N 2.34, N 2.36, N 2.46, N 2.53, N 2.61, Ta 2.75", "guest_moves_Å": 3.4, "film's_largest_move_Å": 0.3}, {"top_eV": 2.81, "neighbours_at_the_top_Å": "N 2.00, N 2.12, N 2.67, Ta 3.02", "next_site_eV": 1.68, "neighbours_there_Å": "N 2.18, N 2.23, N 2.27, N 2.61, N 2.68", "guest_moves_Å": 3.8, "film's_largest_move_Å": 0.8, "lesser_sites_passed": 1}, {"top_eV": 4.83, "neighbours_at_the_top_Å": "N 2.04, N 2.10, N 2.18, N 2.73, N 2.73, Ta 2.75", "next_site_eV": 0.0, "neighbours_there_Å": "N 2.20, N 2.25, N 2.33, N 2.57", "guest_moves_Å": 6.3, "film's_largest_move_Å": 0.8}], "film's_bonds_changed_at_the_end": "none", "lasting_change_in_the_film_eV": 0.0}}, "cell 2": {"search": "9 paths that a learned potential proposed, 1064 pulls and 34 bands met 238 sites and 108 converged saddles, in 47,396 force calls, of which the last 1,498 gained little or nothing. It had gone on from a lower site that was found after it first ended.", "barrier_eV": {"r²SCAN": 3.84, "r²SCAN+rVV10": 3.82, "PBEsol": 3.47, "HSE06": 3.84, "DD-PBE0": 3.72}, "r²SCAN": {"lowest_site": {"film's_bonds_changed": {"broken": {"Ta–N": 18}, "made": {"Ta–N": 23}}, "neighbours_Å": "N 2.09, N 2.17, N 2.39, N 2.49", "guest's_Bader_charge_e": 1.16, "cell's_moment_μB": 0, "film's_strain_energy_eV": 0.7, "atoms_within_3.6_Å_of_the_guest_xyz": "N -0.70 -1.60 -1.14; N 0.88 1.50 1.29; N 2.23 -0.87 -0.07; N 0.65 -0.95 2.20; N -2.46 0.75 -1.14; N -1.83 -1.83 1.27; Ta -2.66 -1.28 -0.74; Ta -0.02 3.07 0.58; N -0.15 2.88 -1.37; Ta 0.80 -2.74 -1.50; Ta 2.93 1.06 1.13; Ta 0.54 0.88 3.27; Ta 2.13 -2.10 1.71; N -1.94 2.70 0.99"}, "highest_top": {"distance_from_the_lowest_site_Å": 8.5, "film's_bonds_changed_since_then": {"broken": {"Ta–N": 2}, "made": {"Ta–N": 3}}, "neighbours_Å": "N 2.11, N 2.23, N 2.23, N 2.28, N 2.41, Ta 2.64", "guest's_Bader_charge_e": 1.04, "cell's_moment_μB": 0, "film's_strain_energy_eV": 2.2, "atoms_within_3.6_Å_of_the_guest_xyz": "N 0.23 0.66 1.99; N 0.98 1.83 -0.81; N -1.36 -0.43 -1.72; N -1.13 -1.85 0.72; N 1.22 -1.36 -1.58; Ta 0.20 0.74 -2.52; Ta 0.02 -2.74 -0.53; Ta -0.11 -1.32 2.45; Ta 0.39 2.69 0.99; N -1.48 2.53 0.82; N 1.16 -2.75 1.42; N -2.08 -0.53 2.63; Ta -1.69 1.41 2.60"}, "hops": [{"top_eV": 3.05, "neighbours_at_the_top_Å": "N 2.03, N 2.06, N 2.21, N 2.58", "next_site_eV": 1.64, "neighbours_there_Å": "N 2.18, N 2.25, N 2.26, N 2.36, N 2.41", "guest_moves_Å": 3.6, "film's_largest_move_Å": 0.6}, {"top_eV": 3.52, "top_is": "the highest point of a pull or a band, as no saddle converged", "neighbours_at_the_top_Å": "N 2.07, N 2.17, N 2.21, N 2.43, N 2.49", "next_site_eV": 1.21, "neighbours_there_Å": "N 2.14, N 2.23, N 2.27, N 2.46, Ta 3.09", "guest_moves_Å": 3.9, "film's_largest_move_Å": 1.0, "lesser_sites_passed": 2}, {"top_eV": 3.67, "top_is": "the highest point of a pull or a band, as no saddle converged", "neighbours_at_the_top_Å": "N 2.00, N 2.11, N 2.25, N 2.52", "next_site_eV": 1.77, "neighbours_there_Å": "N 2.16, N 2.17, N 2.26, N 2.39, N 2.56", "guest_moves_Å": 2.1, "film's_largest_move_Å": 1.6, "lesser_sites_passed": 1}, {"top_eV": 3.54, "top_is": "the highest point of a pull or a band, as no saddle converged", "neighbours_at_the_top_Å": "N 2.11, N 2.20, N 2.25, N 2.31, N 2.63, N 2.67, Ta 2.75, Ta 2.75, Ta 2.81", "next_site_eV": 0.95, "neighbours_there_Å": "N 2.17, N 2.24, N 2.36, N 2.51, N 2.54, N 2.74, Ta 2.97", "guest_moves_Å": 2.2, "film's_largest_move_Å": 1.6}, {"top_eV": 3.84, "neighbours_at_the_top_Å": "N 2.11, N 2.23, N 2.23, N 2.28, N 2.41, Ta 2.64", "next_site_eV": 0.91, "neighbours_there_Å": "N 2.23, N 2.28, N 2.31, N 2.50, N 2.63, N 2.63, Ta 2.88", "guest_moves_Å": 8.8, "film's_largest_move_Å": 2.1, "lesser_sites_passed": 7}, {"top_eV": 1.85, "neighbours_at_the_top_Å": "N 2.24, N 2.26, N 2.33, N 2.44, N 2.65, N 2.68, Ta 2.79", "next_site_eV": 0.86, "neighbours_there_Å": "N 2.08, N 2.16, N 2.36, N 2.36, N 2.69", "guest_moves_Å": 4.3, "film's_largest_move_Å": 1.1, "lesser_sites_passed": 1}], "film's_bonds_changed_at_the_end": {"broken": {"Ta–N": 1}, "made": {"Ta–N": 3}}, "lasting_change_in_the_film_eV": 0.66}}}, "doubts": ["Some of these results are doubtful; see the notes after them."], "notes_on_the_results": {"doubts": ["The search in cell 2 was still finding lower chains or sites near its end."]}, "run_times": ["further relaxations at one charge, in r²SCAN at the searches' cutoff, in our DFT code, 2 runs (113 atoms): 72 to 87 s each on one H100.", "a stretch of the search for hops, in r²SCAN at the searches' cutoff, in our DFT code, 8 runs (113 atoms): 319 to 2,136 s each on one H100.", "searches for saddles and their ends with a learned potential, and not DFT, 6 runs (113 atoms): 319 to 795 s each on one shared H100.", "saddles from proposed paths, in r²SCAN at the searches' cutoff, in our DFT code, 3 runs (113 atoms): 90 to 232 s each on one H100.", "bands that could complete a lower chain, in r²SCAN at the searches' cutoff, in our DFT code, 2 runs (113 atoms): 34 to 36 s each on one H100.", "single points in r²SCAN, with the search for lower states, in our DFT code, 8 runs (112 to 113 atoms): 277 to 1,343 s each on 8 vCPUs (AMD EPYC 9755).", "single points in r²SCAN, then r²SCAN+rVV10, then PBEsol, with the search for lower states, in our DFT code, 5 runs (113 atoms): 251 to 393 s each on 8 vCPUs (AMD EPYC 9755).", "single points in HSE06, then DD-PBE0, with the search for lower states, in our DFT code, 5 runs (113 atoms): 18 to 22 s each on one H100.", "relaxations of the film with the guest taken out, in r²SCAN at the searches' cutoff, in our DFT code, 3 runs (112 atoms): 201 to 365 s each on 4 vCPUs (AMD EPYC 9755)."]}